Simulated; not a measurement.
{"formula": "VMoN2", "space_group": "P6_3/mmc", "property": "band gap", "method": {"name": "HSE06, without phonons or spin–orbit coupling", "program": "dft", "known_error": "In our tests HSE06 left no gap in two magnets that are measured to have one of about 1 eV or more."}, "notes": ["The calculation keeps the crystal's symmetry, so it could miss a gap that needs orbitals or charges to order, or atoms to pair.", "The remaining notes are on the crystal's structure and ground state.", "r²SCAN can give a metal moments that are too large, or that the real one lacks, and can choose the wrong order."], "caution": "The crystal's structure or ground state is in some doubt; see the notes after the results.", "structure": {"cell": {"a": 2.845, "c": 10.847}, "sites": [["V", "2a", 0, 0, 0], ["Mo", "2b", 0, 0, 0.25], ["N", "4f", "1/3", "2/3", 0.1238]], "relaxed_in": "r²SCAN", "starting_structure": "a guess, made by putting other elements into another crystal's structure, and relaxing or resizing it with learned potentials"}, "values": {"band_gap_eV": 0.0}, "ground_state": {"method": "r²SCAN", "program": "dft", "energy_above_hull_meV_per_atom": 38, "band_gap_eV": 0.0, "magnetic_order": "antiferromagnetic"}, "notes_on_the_results": {"notes": ["The remaining notes are on the crystal's structure and ground state.", "In its magnetic order, a distortion shifts atoms by up to 0.01 Å, which is averaged out in the structure that is given."]}, "run_times": {"this_property": ["HSE06 single point with band energies, 2 runs (16 atoms, 120 k-points, bands at 12 k-points, spin-polarised): 69 s to 1.8 min each on 16 vCPUs (AMD EPYC).", "PBEsol+U single point, 5 runs (16 atoms, 20 k-points, spin-polarised): 7 to 18 s each on 4 vCPUs (AMD EPYC), summing to 51 s.", "PBEsol+U search for the lowest filling of the orbitals (16 atoms, 20 k-points, spin-polarised, light settings): 1.8 min on 4 vCPUs (AMD EPYC).", "Together these used 58 vCPU-minutes."]}}